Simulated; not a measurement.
{"formula": "CuFeCr4Se4S4", "space_group": "F-43m", "property": "relaxed structure and formation energy", "method": {"name": "r²SCAN", "program": "dft", "known_error": "On compounds other than oxides and halides in our tests, it missed measured formation enthalpies by 0.06 eV per atom and volumes by 1.6% on average. Its competing phases and elements may have used any of our builds. Put on one zero, their energies agreed within 0.13 meV per atom in nine of ten, but about one magnetic run in fifty ended in another state."}, "notes": ["A learned potential took the relaxation's first steps, and DFT finished it. No distortion of lower symmetry was looked for, except any that an order of spins or orbitals brings, so the crystal may be unstable against one.", "The hull is built from a list of measured and predicted phases of these elements, in the same method. Most of those were relaxed by a learned potential and then loosely by DFT, which in a few left the potential's cell as it was.", "In our tests the cohesive energies of 22 transition metals missed by 0.4 eV per atom on average, and a compound carries its elements' errors in proportion.", "Our list of phases has no other structure of this formula, so none was compared.", "The relaxed crystal is itself among the listed phases, one from the Materials Project.", "r²SCAN's large moments can open a gap in a chalcogenide or pnictide of Fe, Co or Ni that is really a metal, as FeSe is, though a real gap may also be over twice as wide.", "r²SCAN can choose the wrong magnetic order, or give one to a crystal that really has none."], "values": {"formation_energy_eV_per_atom": -0.813, "energy_above_hull_meV_per_atom": 22, "cohesive_energy_eV_per_atom": 3.99, "band_gap_eV": 0.26, "gap_is_direct": false, "least_direct_gap_eV": 0.76, "density_g_per_cm3": 4.83, "volume_Å3_per_atom": 18.94, "magnetic_order": "ferrimagnetic", "kind_of_order_is_decided_in_this_method": true, "net_moment_μB_per_formula_unit": 7.0, "dimensions_of_bonding": 3, "is_polar": false, "nearest_neighbours_Å": {"Cu–S": 2.36, "Fe–Se": 2.36, "Cr–S": 2.39}, "neighbours": {"Cu": "4 S at 2.36 Å [CuS₄ tetrahedron]", "Fe": "4 Se at 2.36 Å [FeSe₄ tetrahedron]", "Cr": "3 S at 2.39 Å and 3 Se at 2.54 Å [CrS₃Se₃ octahedron, angles 83 to 94°]", "Se": "1 Fe at 2.36 Å and 3 Cr at 2.54 Å", "S": "1 Cu at 2.36 Å and 3 Cr at 2.39 Å"}, "shortest_distances_of_other_pairs_Å": {"Cr–Cr": 3.41}, "lowest_mixture_of_other_formulas": [{"formula": "CuFeCr4S8", "space_group": "F-43m", "share_of_atoms": 0.5, "formation_energy_eV_per_atom": -0.941, "structure_is_from": "the Materials Project"}, {"formula": "CuFeCr4Se8", "space_group": "F-43m", "share_of_atoms": 0.5, "formation_energy_eV_per_atom": -0.728, "structure_is_from": "the Materials Project"}], "energy_above_that_mixture_meV_per_atom": 22}, "structure": {"cell": {"a": 10.198}, "sites": [["Cu", "4a", 0, 0, 0], ["Fe", "4c", 0.25, 0.25, 0.25], ["Cr", "16e", 0.6317, 0.6317, 0.6317], ["Se", "16e", 0.3833, 0.3833, 0.3833], ["S", "16e", 0.8662, 0.8662, 0.8662]], "relaxed_in": "r²SCAN", "before_relaxation": {"source": "a calculated one from the Materials Project", "space_group": "F-43m", "cell": {"a": 10.221}, "sites": [["Cu", "4a", 0, 0, 0], ["Fe", "4c", 0.25, 0.25, 0.25], ["Cr", "16e", 0.633, 0.633, 0.633], ["Se", "16e", 0.3831, 0.3831, 0.3831], ["S", "16e", 0.8665, 0.8665, 0.8665]]}}, "notes_on_the_results": {"notes": ["Through its 4 S, Cu shares corners with 12 Cr. Through its 4 Se, Fe shares corners with 12 Cr. Through its 3 Se and 3 S, Cr shares edges with 6 Cr, and corners with 3 Cu and 3 Fe.", "The formation energy is relative to fcc Cu, ferromagnetic bcc Fe, antiferromagnetic bcc Cr, trigonal Se and orthorhombic S₈.", "The band gap runs from the top of the valence bands at Γ in the minority spin to the bottom of the conduction bands at Γ in the other. The least direct gap within one spin lies at X."]}, "run_times": {"relaxation_and_ground_state": ["The learned potential PET-OMat, first guess at the structure, which DFT may not use (14 atoms): 12 s on 4 vCPUs (AMD EPYC).", "r²SCAN single point, 3 runs (14 atoms, spin-polarised): from 53 s (4×4×4 k-mesh) to 2.0 min (7×7×7 k-mesh) on 4 vCPUs (AMD EPYC), summing to 3.9 min.", "r²SCAN relaxation (14 atoms, 6×6×6 k-mesh, spin-polarised, 5 steps): 99 s on 16 vCPUs (AMD EPYC).", "r²SCAN single point, 3 runs (14 atoms, 6×6×6 k-mesh): from 17 s (light settings) to 31 s (spin-polarised) on 4 vCPUs (AMD EPYC), summing to 75 s.", "r²SCAN single point, 10 runs (spin-polarised): from 14 s (14 atoms, 6×6×6 k-mesh, light settings) to 85 s (28 atoms, 108 k-points) on 16 vCPUs (AMD EPYC), summing to 6.9 min.", "r²SCAN relaxation, 2 runs (spin-polarised, 5 steps): 17 s (14 atoms, 4×4×4 k-mesh) and 39 s (28 atoms, 36 k-points) on 16 vCPUs (AMD EPYC).", "r²SCAN single point with band energies (14 atoms, 6×6×6 k-mesh, bands at 33 k-points, spin-polarised): 21 s on 16 vCPUs (AMD EPYC).", "r²SCAN single point with band energies (14 atoms, 6×6×6 k-mesh, bands at 6 k-points, spin-polarised): 34 s on 4 vCPUs (AMD EPYC).", "Together these used 3.0 vCPU-hours."]}}